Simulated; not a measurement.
{"formula": "Ba2Ca2Bi2O", "space_group": "I4/mmm", "property": "Bader charges", "method": {"name": "r²SCAN+rVV10, with Bader's analysis of the density", "program": "our DFT code", "known_error": "In our tests on over 100 crystals, our DFT code's and VASP's mean charges of an element differed by 0.01 e in the median, and by about 0.3 e at most, in perchlorates, where our DFT code's match a calculation with all the electrons."}, "notes": ["A Bader charge is not an oxidation state: in a salt it's usually smaller, and in an alloy it also counts how the atoms share the space.", "Our own script averages the atoms' charges, and gives any maximum of the density on a bond between two like atoms of a non-metal or metalloid to those atoms.", "The values leave out spin–orbit coupling.", "The remaining notes are on the crystal's structure and ground state.", "The ground state's two gaps alone don't show whether spin–orbit coupling has inverted the bands.", "Without spin–orbit coupling, the gap in r²SCAN+rVV10 of a compound of Pb, Bi or Po can be far wider than the real one, as it is in PbTe and Bi₂Te₃.", "With spin–orbit coupling a gap in r²SCAN+rVV10 is usually too narrow, unless the bands are inverted, so it needn't be nearer the real one than the gap without."], "values": {"mean_charges_e": {"Ba": 1.28, "Ca": 1.42, "Bi": -1.92, "O": -1.55}, "mean_basin_volumes_Å3": {"Ba": 30.1, "Ca": 14.4, "Bi": 55.0, "O": 17.9}}, "structure": {"cell": {"a": 4.935, "c": 17.82}, "sites": [["Ba", "4e", 0, 0, 0.1639], ["Ca", "4c", 0, 0.5, 0], ["Bi", "4e", 0, 0, 0.372], ["O", "2a", 0, 0, 0]], "relaxed_in": "r²SCAN+rVV10", "starting_structure": "a calculated one, made by putting other elements into a structure from the Materials Project or the Crystallography Open Database and relaxing it with the learned potential PET-OMat"}, "ground_state": {"method": "r²SCAN+rVV10", "program": "our DFT code", "energy_above_hull_meV_per_atom": 0, "magnetic_order": "none"}, "run_times": {"this_property": ["Our DFT code, r²SCAN+rVV10 single point with Bader charges (7 atoms, 243 k-points): 12 s on 4 vCPUs (AMD EPYC)."]}}